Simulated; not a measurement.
{"formula": "C16H24N6O8", "space_group": "P-1", "property": "spin–orbit splittings at the band edges", "method": {"name": "r²SCAN with spin–orbit coupling", "program": "dft", "known_error": "In our tests on 11 semiconductors with no atom heavier than tellurium, r²SCAN's split-off energies were typically 5% under the measured ones (in Carrier and Wei, arXiv:cond-mat/0403409), while its gaps are usually too narrow, and its spin splittings have had only one test against measurement (Sakano et al., arXiv:1205.3005)."}, "notes": ["The bands, and so the gap, were made self-consistent with spin–orbit coupling, with no atom moved.", "The crystal has an inversion, which with time reversal keeps every level twofold, so no band's spins are split.", "Coordinates of k are in the reciprocal axes of the conventional cell.", "The remaining notes are on the crystal's structure and ground state.", "In a crystal of molecules, the gap in r²SCAN+rVV10 was typically 35 to 45% narrower than by G₀W₀ in our tests."], "values": {"r²SCAN_gap_without_the_coupling_eV": 3.85, "r²SCAN_gap_with_the_coupling_eV": 3.85, "valence_top_at": "Γ", "conduction_bottom_at": "zone-boundary point k = (0, 0, 0.5)", "valence_spin_splitting_meV": 0, "valence_spin_splitting_coefficient_α_eV_Å": 0, "conduction_spin_splitting_meV": 0, "conduction_spin_splitting_coefficient_α_eV_Å": 0}, "structure": {"cell": {"a": 4.465, "b": 9.26, "c": 11.164, "alpha": 78.4, "beta": 84.73, "gamma": 87.23}, "sites": [["C", "2i", 0.052, 0.0938, 0.2569], ["C", "2i", 0.0872, 0.0209, 0.0491], ["C", "2i", 0.1196, 0.9438, 0.8435], ["C", "2i", 0.2458, 0.5228, 0.1227], ["C", "2i", 0.3021, 0.2582, 0.5573], ["C", "2i", 0.3938, 0.352, 0.64], ["C", "2i", 0.4044, 0.6765, 0.2711], ["C", "2i", 0.4169, 0.549, 0.2211], ["H", "2i", 0.0491, 0.3845, 0.9864], ["H", "2i", 0.0459, 0.8183, 0.5835], ["H", "2i", 0.12, 0.5469, 0.5858], ["H", "2i", 0.1981, 0.1862, 0.22], ["H", "2i", 0.1886, 0.0005, 0.301], ["H", "2i", 0.224, 0.1165, 0.0086], ["H", "2i", 0.2454, 0.9303, 0.0812], ["H", "2i", 0.2629, 0.0376, 0.8047], ["H", "2i", 0.2695, 0.8499, 0.8774], ["H", "2i", 0.2861, 0.9496, 0.5996], ["H", "2i", 0.2648, 0.7742, 0.2476], ["H", "2i", 0.2989, 0.7751, 0.6828], ["O", "2i", 0.0766, 0.6376, 0.0787], ["O", "2i", 0.105, 0.3113, 0.485], ["O", "2i", 0.2595, 0.4055, 0.0857], ["O", "2i", 0.4263, 0.1328, 0.5662], ["N", "2i", 0.16, 0.8614, 0.6455], ["N", "2i", 0.2769, 0.4897, 0.6413], ["N", "2i", 0.3873, 0.5526, 0.724]], "relaxed_in": "r²SCAN+rVV10", "starting_structure": "a measured one from the Crystallography Open Database"}, "ground_state": {"method": "r²SCAN+rVV10", "program": "dft", "energy_above_hull_meV_per_atom": 155, "magnetic_order": "none"}, "notes_on_the_results": {"notes": ["Without the coupling, neither edge is a threefold level that lies clear of the other bands, so no split-off energy is given."]}, "run_times": {"this_property": ["r²SCAN single point, 2 runs (54 atoms): 6 s (24 k-points) and 23 s (96 k-points) on 16 vCPUs.", "r²SCAN single point with band energies, 2 runs (54 atoms, 24 k-points): 10 s (bands at 51 k-points) and 23 s (bands at 97 k-points) on 16 vCPUs (AMD EPYC).", "r²SCAN+SOC single point with band energies (54 atoms, 24 k-points, with a search for the band edges over many further k-points): 35 s on 16 vCPUs (Intel Xeon).", "Together these used 26 vCPU-minutes."]}}